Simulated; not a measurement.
{"formula": "CaSb3O(PO4)3", "space_group": "P2_1/m", "property": "band gap", "method": {"name": "HSE06, without phonons or spin–orbit coupling, but for the values that name the coupling", "program": "dft", "known_error": "In our tests on 31 oxides and halides of Zn, Cd, Ga, In, Ge, Sn or Sb, HSE06's gap was nearly always narrower than the measured one, by 0.55 eV on average."}, "notes": ["The change that spin–orbit coupling makes to the gap is from HSE06 made self-consistent with it.", "Coordinates of k are in the reciprocal axes of the conventional cell."], "caution": "The crystal's structure or ground state is in some doubt; see the notes after the results.", "structure": {"cell": {"a": 8.326, "b": 6.89, "c": 10.958, "beta": 104.79}, "sites": [["Ca", "2e", 0.3789, 0.25, 0.8046], ["Sb", "2a", 0, 0, 0], ["Sb", "2e", 0.3449, 0.25, 0.2453], ["Sb", "2e", 0.7482, 0.25, 0.4304], ["P", "2e", 0.1742, 0.25, 0.5111], ["P", "2e", 0.6903, 0.25, 0.0941], ["P", "2e", 0.7532, 0.25, 0.7445], ["O", "2e", -0.0103, 0.25, 0.4384], ["O", "2e", 0.1279, 0.25, 0.1244], ["O", "2e", 0.2724, 0.25, 0.4098], ["O", "2e", 0.515, 0.25, 0.0085], ["O", "2e", 0.6854, 0.25, 0.2342], ["O", "2e", 0.8352, 0.25, 0.6359], ["O", "2e", 0.9024, 0.25, 0.8642], ["O", "4f", 0.2199, 0.5587, 0.9232], ["O", "4f", 0.224, 0.0744, 0.6003], ["O", "4f", 0.3609, 0.5751, 0.2509]], "relaxed_in": "r²SCAN", "starting_structure": "a calculated one from the Materials Project"}, "values": {"band_gap_eV": 3.23, "gap_type": "direct", "valence_top_at": "zone-boundary point k = (0, 0, 0.5)", "conduction_bottom_at": "zone-boundary point k = (0, 0, 0.5)", "least_direct_gap_eV": 3.23, "band_gap_with_spin_orbit_eV": 3.18, "least_direct_gap_with_spin_orbit_eV": 3.18}, "ground_state": {"method": "r²SCAN", "program": "dft", "energy_above_hull_meV_per_atom": 138, "band_gap_eV": 2.53, "band_gap_with_spin_orbit_eV": 2.47, "magnetic_order": "none"}, "notes_on_the_results": {"notes": ["The valence bands are as high at Γ, to within 0.01 eV.", "The remaining notes are on the crystal's structure and ground state.", "Started from a learned potential's guess instead, DFT relaxes the crystal into another form, with space group P2_1/m and 15.20 Å³ per atom, which is 39 meV per atom lower, and which the energy above the hull doesn't count."]}, "run_times": {"this_property": ["HSE06 single point with band energies (40 atoms, 18 k-points, bands at 5 k-points): 43 s on 32 vCPUs (Intel Xeon).", "HSE06 single point with band energies (40 atoms, 8 k-points, bands at 1 k-point): 80 s on 16 vCPUs (Intel Xeon).", "HSE06+SOC single point with band energies (40 atoms, 8 k-points, bands at 1 k-point): 2.5 min on 32 vCPUs (Intel Xeon).", "Together these used 2.1 vCPU-hours."]}}